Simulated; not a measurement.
{"formula": "MnTl2SnPo4", "space_group": "I-42m", "property": "relaxed structure and formation energy", "method": {"name": "r²SCAN+rVV10", "program": "our DFT code", "known_error": "On compounds with a large volume per atom in our tests, it missed measured formation enthalpies by 0.06 eV per atom and volumes by 1.7% on average."}, "notes": ["DFT took every step of the relaxation. No distortion of lower symmetry was looked for, except any that an order of spins or orbitals brings, so the crystal may be unstable against one.", "The values with spin–orbit coupling rest on a further run, with no atom moved and the spins started along c. All the others leave it out. In our tests on six compounds, our DFT code and VASP differed by 0.01 eV per atom on average in the coupling's effect on the formation energy.", "The hull is built from a list of measured and predicted phases of these elements, in the same method. Most of those were relaxed by a learned potential and then loosely by DFT, which in a few left the potential's cell as it was.", "In our tests the cohesive energies of 22 transition metals missed by 0.4 eV per atom on average, and a compound carries its elements' errors in proportion.", "Without spin–orbit coupling, which lowers free atoms of Tl, Pb, Bi and Po, the cohesive energy is too high.", "The density takes Po's mass number as 209.", "Our list of phases has no other structure of this formula, so none was compared.", "Nearly all the compounds of Po from which the hull is built are copies of like elements' compounds, so a missing competing phase is likelier than usual.", "Polonium has no stable isotope, so this crystal is radioactive.", "Its gap is called direct or indirect in the zone of the magnetic cell, which is twice as large as the crystal's primitive cell and folds its bands.", "Its band edges weren't searched for again with spin–orbit coupling, so its gap with that may be too wide. Its two gaps alone don't show whether spin–orbit coupling has inverted the bands.", "Without spin–orbit coupling, the gap in r²SCAN+rVV10 of a compound of Pb, Bi or Po can be far wider than the real one, as it is in PbTe and Bi₂Te₃.", "With spin–orbit coupling a gap in r²SCAN+rVV10 is usually too narrow, unless the bands are inverted, so it needn't be nearer the real one than the gap without.", "r²SCAN+rVV10 can choose the wrong magnetic order, or give one to a crystal that really has none."], "values": {"formation_energy_eV_per_atom": -0.236, "energy_above_hull_meV_per_atom": 0, "cohesive_energy_eV_per_atom": 2.91, "band_gap_eV": 0.36, "gap_is_direct": false, "least_direct_gap_eV": 0.39, "density_g_per_cm3": 8.72, "volume_Å3_per_atom": 33.77, "magnetic_order": "antiferromagnetic", "kind_of_order_is_decided_in_this_method": true, "net_moment_μB_per_formula_unit": 0.0, "formation_energy_with_spin_orbit_eV_per_atom": -0.153, "band_gap_with_spin_orbit_eV": 0.13, "dimensions_of_bonding": 3, "is_polar": false, "nearest_neighbours_Å": {"Mn–Po": 2.86, "Sn–Po": 2.88, "Tl–Tl": 3.58}, "neighbours": {"Mn": "4 Po at 2.86 Å [tetrahedron, angles 103 to 113°]", "Tl": "2 Tl at 3.58 Å and 8 Po (4 at 3.64 and 4 at 3.66 Å)", "Sn": "4 Po at 2.88 Å [tetrahedron, angles 102 to 113°]", "Po": "1 Mn at 2.86 Å, 1 Sn at 2.88 Å (Mn–Po–Sn 77°) and 4 Tl (2 at 3.64 and 2 at 3.66 Å)"}, "shortest_distances_of_other_pairs_Å": {"Mn–Sn": 3.58, "Po–Po": 3.95}, "lowest_mixture_of_other_formulas": [{"formula": "Tl9SnPo6", "space_group": "I4/m", "share_of_atoms": 0.444, "formation_energy_eV_per_atom": -0.259, "structure_is_by_analogy": true}, {"formula": "MnPo2", "space_group": "P-3m1", "share_of_atoms": 0.271, "formation_energy_eV_per_atom": -0.232, "structure_is_by_analogy": true}, {"formula": "SnPo", "space_group": "Fm-3m", "share_of_atoms": 0.194, "formation_energy_eV_per_atom": -0.144, "structure_is_by_analogy": true}, {"formula": "Mn5Po8", "space_group": "C2/m", "share_of_atoms": 0.09, "formation_energy_eV_per_atom": -0.251, "structure_is_by_analogy": true}], "energy_above_that_mixture_meV_per_atom": -7}, "structure": {"cell": {"a": 8.683, "c": 7.166}, "sites": [["Mn", "2a", 0, 0, 0], ["Tl", "4c", 0, 0.5, 0], ["Sn", "2b", 0, 0, 0.5], ["Po", "8i", 0.1826, 0.1826, 0.2472]], "relaxed_in": "r²SCAN+rVV10", "before_relaxation": {"source": "a calculated one, made by putting other elements into a structure from the Materials Project or the Crystallography Open Database, with its cell estimated from like compounds, by learned potentials and a fit to DFT's volumes", "left_out_as_compressed": true, "compared_with": "the relaxed cell, which is over 3% larger"}}, "notes_on_the_results": {"notes": ["The formation energy is relative to antiferromagnetic δ-Mn (lower in r²SCAN+rVV10 than its usual form), hcp Tl, grey Sn and simple cubic Po.", "The relaxed crystal is itself among the listed phases, one built by analogy with a form of Tl₂MnSnTe₄."]}, "run_times": {"relaxation_and_ground_state": ["Our DFT code, r²SCAN+rVV10 single point, 5 runs (spin-polarised): from 53 s (8 atoms, 4×4×4 k-mesh, light settings) to 2.1 min (16 atoms, 32 k-points, light settings) on 4 vCPUs (Intel Xeon), summing to 8.0 min.", "Our DFT code, r²SCAN+rVV10 single point, 2 runs (16 atoms, 32 k-points, spin-polarised, light settings): 20 to 22 s each on 16 vCPUs (AMD EPYC).", "Our DFT code, r²SCAN+rVV10 relaxation, 3 runs (spin-polarised): from 87 s (16 atoms, 72 k-points, 3 steps) to 3.0 min (8 atoms, 4×4×4 k-mesh, 20 steps) on 16 vCPUs, summing to 6.2 min.", "Our DFT code, r²SCAN+rVV10 single point with band energies, 5 runs (16 atoms, spin-polarised): from 42 s (24 k-points, bands at 13 k-points) to 3.0 min (72 k-points, bands at 46 k-points) on 16 vCPUs, summing to 7.0 min.", "Our DFT code, r²SCAN+rVV10+SOC single point with band energies (16 atoms, 24 k-points, bands at 13 k-points): 4.8 min on 16 vCPUs (Intel Xeon).", "Together these used 5.5 vCPU-hours."]}}